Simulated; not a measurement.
{"formula": "CsCuMnSe3", "space_group": "P2_1/m", "property": "band gap", "method": {"name": "HSE06, without phonons or spin–orbit coupling", "program": "dft", "known_error": "In our tests HSE06 left no gap in two magnets that are measured to have one of about 1 eV or more."}, "notes": ["The calculation keeps the crystal's symmetry, so it could miss a gap that needs orbitals or charges to order, or atoms to pair.", "The remaining notes are on the crystal's structure and ground state.", "Without a U, r²SCAN+rVV10 can turn an insulating sulfide or selenide with moments into a metal, as r²SCAN did GaV₄S₈ in our tests, though most such metals had no gap in HSE06 either.", "r²SCAN+rVV10 can give a metal moments that are too large, or that the real one lacks, and can choose the wrong order."], "caution": "The crystal's structure or ground state is in some doubt; see the notes after the results.", "values": {"band_gap_eV": 0.0}, "structure": {"cell": {"a": 8.956, "b": 3.807, "c": 9.828, "beta": 115.5}, "sites": [["Cs", "2e", 0.2384, 0.25, 0.2686], ["Cu", "2e", 0.0719, 0.25, 0.5948], ["Mn", "2e", 0.6802, 0.25, 0.1484], ["Se", "2e", 0.1347, 0.25, 0.8607], ["Se", "2e", 0.5163, 0.25, 0.8668], ["Se", "2e", 0.773, 0.25, 0.4301]], "relaxed_in": "r²SCAN+rVV10", "starting_structure": "a calculated one from the Alexandria database"}, "ground_state": {"method": "r²SCAN+rVV10", "program": "dft", "energy_above_hull_meV_per_atom": 33, "band_gap_eV": 0.0, "magnetic_order": "ferromagnetic", "kind_of_order_is_decided_in_this_method": false}, "notes_on_the_results": {"notes": ["It isn't counted as a half-metal in HSE06: the minority spin has a gap of 1.74 eV, but the Fermi level lies at or beyond its lower edge.", "The remaining notes are on the crystal's structure and ground state.", "The magnetic order is undecided, since the lowest states are too close to rank with confidence."]}, "run_times": {"this_property": ["HSE06 single point with band energies (12 atoms, 63 k-points, bands at 14 k-points, spin-polarised): 4.1 min on 16 vCPUs (Intel Xeon).", "HSE06 single point with band energies (12 atoms, 63 k-points, bands at 14 k-points, spin-polarised): 6.4 min on 32 vCPUs (Intel Xeon).", "PBEsol+U single point, 2 runs (12 atoms, 12 k-points, spin-polarised): 7 to 16 s each on 4 vCPUs (Intel Xeon).", "PBEsol+U search for the lowest filling of the orbitals (12 atoms, 12 k-points, spin-polarised, light settings): 13 s on 4 vCPUs (Intel Xeon).", "Together these used 4.5 vCPU-hours."]}}